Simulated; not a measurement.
{"formula": "Sr2NiRh", "space_group": "R3m", "property": "one free layer's structure and bands, and the energy to peel it off the crystal", "method": {"name": "r²SCAN+rVV10", "program": "dft", "known_error": "In our tests its exfoliation energies lay within the wide scatter of measurements for three crystals and 35% under the one measurement for a fourth, and of gapless layers only graphene has been compared, whose work function it put 0.3 eV too low."}, "notes": ["Those differ slightly, which adds to the error of any difference between the runs, and can by itself fail a check.", "The layer's values leave out spin–orbit coupling.", "The layer was relaxed with about 14 Å of vacuum between its images, keeping its symmetry, and wasn't tested for distortions or unstable vibrations. Its cell is converged to about 0.3% by its stress, with any steps made between relaxations in fixed cells.", "The space group and the ground state are the bulk crystal's, as are the sizes of the errors in the later notes, though their warnings about the method hold for the layer too."], "caution": "Some of these results are doubtful; see the notes after them.", "structure": {"free_layer": {"layer_group_in_its_standard_setting": "p-6m2", "cell": {"a": 4.225, "b": 4.225, "gamma": 120.0}, "columns": ["element", "x", "y", "height_Å"], "atoms": [["Sr", 0.0, 0.0, -1.882], ["Sr", 0.0, 0.0, 1.882], ["Ni", 0.6667, 0.3333, 0.0], ["Rh", 0.3333, 0.6667, 0.0]], "relaxed_in": "r²SCAN+rVV10"}, "bulk_crystal": {"cell": {"a": 4.166, "c": 24.036}, "sites": [["Sr", "3a", 0, 0, 0], ["Sr", "3a", 0, 0, 0.1645], ["Ni", "3a", 0, 0, 0.4154], ["Rh", "3a", 0, 0, 0.7491]], "relaxed_in": "r²SCAN+rVV10", "starting_structure": "a calculated one from the Alexandria database"}}, "values": {"exfoliation_energy_meV_per_Å2": 39.0, "exfoliation_energy_meV_per_atom": 146, "layer_band_gap_eV": 0.0, "layer_states_at_fermi_level_per_eV_per_atom": 0.51, "layer_work_function_eV": 2.79, "layer_magnetic_order": null, "layer_thickness_between_outermost_nuclei_Å": 3.76, "layer_strain_when_freed_percent": 1.4, "layer_spacing_in_the_crystal_Å": 8.01, "shortest_contact_between_layers_Å": 4.72}, "ground_state": {"method": "r²SCAN+rVV10", "program": "dft", "energy_above_hull_meV_per_atom": 0, "magnetic_order": "antiferromagnetic", "kind_of_order_is_decided_in_this_method": false}, "notes_on_the_results": {"notes": ["The crystal's moments died in the free layer, and its values are without them. But its runs passed through a lower state on the way, so it may well be magnetic, and no order is given.", "The shortest contact between the crystal's layers is Sr–Sr, which may be partly a chemical bond, unlike those in the van der Waals crystals of our tests.", "The remaining notes are on the crystal's structure and ground state.", "The magnetic order is undecided, since the lowest states are too close to rank with confidence. DFT often gives a metal weak moments that the real one lacks, so this one's may not be real."]}, "run_times": {"this_property": ["r²SCAN+rVV10 single point, 2 runs (8 atoms, 845 k-points, spin-polarised): 47 s to 2.2 min each on 16 vCPUs (AMD EPYC).", "r²SCAN+rVV10 single point, 2 runs (4 atoms, 169 k-points, spin-polarised, cell with vacuum): 87 s to 1.8 min each on 4 vCPUs (AMD EPYC).", "r²SCAN+rVV10 relaxation in a fixed cell, 4 runs (4 atoms, 169 k-points, spin-polarised, cell with vacuum, 4 steps): 57 to 71 s each on 16 vCPUs (AMD EPYC), summing to 4.3 min.", "r²SCAN+rVV10 single point with band energies (4 atoms, 169 k-points, bands at 96 k-points, cell with vacuum): 39 s on 4 vCPUs (AMD EPYC).", "Together these used 2.2 vCPU-hours."]}}